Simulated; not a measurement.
{"formula": "Mo3Fe3N", "space_group": "Fd-3m", "property": "dilute substitutional solute", "of": {"solute": "Cu"}, "method": {"name": "r²SCAN supercell, relaxed in a fixed cell and corrected for its strain", "program": "dft", "known_error": "In pure non-magnetic metals, plain r²SCAN missed 22 measured heats of solution by 0.13 eV on average and up to 0.5, 32 changes of volume by 0.6 Å³ and up to 3.8, with transition metals' the worst, and 18 bindings with a vacancy by 0.07 eV and up to 0.2, and all three heats at saturation were 0.3 to 0.7 eV too high; no compound was checked; no magnet was checked in this functional."}, "notes": ["One atom of Cu took the place of one of Fe or Mo or N in a ferromagnetic supercell of 112 atoms that repeats every 11.2 Å, and the atoms were relaxed in the fixed cell. Each of four unlike sites was calculated.", "An element's sites are numbered in the order in which the structure lists them.", "The remaining notes are on the crystal's structure and ground state.", "r²SCAN can give a metal moments that are too large, or that the real one lacks, and can choose the wrong order.", "r²SCAN puts the magnetic metals Cr, Fe and Co too low in energy beside many of their compounds, so this crystal's energy above the hull may be too high."], "caution": "Some of these results are doubtful; see the notes after them.", "structure": {"origin_choice": 2, "cell": {"a": 11.154}, "sites": [["Mo", "48f", 0.4318, 0.125, 0.125], ["Fe", "16c", 0, 0, 0], ["Fe", "32e", 0.2069, 0.2069, 0.2069], ["N", "16d", 0.5, 0.5, 0.5]], "relaxed_in": "r²SCAN", "starting_structure": "a calculated one from the Materials Project"}, "values": {"replaces": "Fe", "site": ["Fe", "16c", 0, 0, 0], "heat_of_solution_from_its_element_eV": 0.21, "chemical_potential_of_the_replaced_atom_for_that_heat_from_its_element_eV": 0.0, "heat_of_solution_at_saturation_eV": 0.21, "change_of_volume_Å3_per_solute_atom": -0.1}, "ground_state": {"method": "r²SCAN", "program": "dft", "energy_above_hull_meV_per_atom": 26, "magnetic_order": "ferromagnetic"}, "notes_on_the_results": {"notes": ["Its heat of solution on Fe1 is 0.21 eV, counted from fcc Cu (space group Fm-3m). By these energies the host lies above a mixture of other phases, and so can't grow in equilibrium. The conditions that those would set stand in for its growth, with a chemical potential, counted from the element at 0 K, of 0.00 eV for Fe. The heat would be 0.36 eV on Fe2, 1.03 eV on Mo and 3.21 eV on N. None of the compounds of Cu that were calculated would form first in that growth, so the heat at saturation is the same. The higher the heat at saturation, the less dissolves. The host lies 26 meV per atom above its competing phases of other formulas, and is taken as level with them for the chemical potentials, which is a convention: setting them by the host and some of those phases could move a heat by many times that much.", "With the Cu on Fe1, relaxing moves the nearest atoms: 6 Fe by 0.02 Å outwards; 6 Mo by 0.02 Å inwards. The Cu stays on the site, and as nearest neighbours has 6 Fe at 2.42 Å and 6 Mo at 2.81 Å. By the cell's stress and the host's bulk modulus, each atom of Cu would hardly change the crystal's volume, by −0.1 Å³. The Cu has next to no moment. It changes the crystal's net moment by −2.40 μB.", "On Fe2 the Cu would change the volume by −1.0 Å³, has a moment of 0.11 μB along the host's, and has 6 Fe at 2.41 to 2.60 Å and 6 Mo at 2.65 to 2.83 Å. On Mo it would change the volume by −2.0 Å³, has next to no moment, and has 2 N at 2.31 Å and 6 Fe at 2.66 Å. On N it would change the volume by +5.4 Å³, ends 1.23 Å off the site, has next to no moment, and has 3 Mo at 2.31 Å.", "No site between the atoms was calculated. Each cell was relaxed again after the Cu had been pushed 0.3 Å off its place, so that no symmetry could hold it. That lowered the cell's energy by 0.87 eV for the lone Cu on N, and the results above are for that form. A lower form may still have been missed. Zero-point motion and the entropy of vibrations are left out."]}, "run_times": {"this_property": ["Choice of a supercell, 2 runs: 2 s each on 16 vCPUs (AMD EPYC).", "r²SCAN single point, 18 runs (spin-polarised): from 21 s (28 atoms, 432 k-points) to 17 min (112 atoms, 108 k-points) on 16 vCPUs (AMD EPYC), summing to 76 min.", "r²SCAN relaxation in a fixed cell, 13 runs (112 atoms, 3×3×3 k-mesh, spin-polarised): from 1.7 min (4 steps) to 14 min (6 steps) on 16 vCPUs (AMD EPYC), summing to 88 min.", "Together these used 44 vCPU-hours.", "Its runs, timed or not, include those on the perfect crystal, but not any shared ones behind its elements' energies and its competing phases."]}}